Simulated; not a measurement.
{"property": "binding energies and charge levels of a defect pair", "host": "zinc-blende GaAs", "formula": "GaAs", "space_group": "F-43m", "defect": "N on a site of As next to Zn on a site of Ga", "symbol": "N_As–Zn_Ga", "method": "The defects' values and the gaps are calculated by DFT, and not measured. The main ones are the hybrid HSE06's, with r²SCAN's beside them where those were obtained. The program is the DFT code, a plane-wave PAW code, at 420 eV, with one mean-value k-point in each supercell. In every functional the cell is held at r²SCAN's lattice, and the host's sites and the distances between them are r²SCAN's. At each charge r²SCAN relaxed many starts in the small cell (sites, bonds made or broken, spins and random moves), and the best of those in the main cell. HSE06 then relaxed the best few at the charges that might be stable, with further starts where a carrier might settle on one atom. In the main cell the lowest states' energies add r²SCAN's change from that k-point to a 2×2×2 mesh. Charged cells have Kumagai and Oba's correction (Phys. Rev. B 89, 195205), by our own code, with the static permittivity. Band edges are the perfect crystal's in the same functional, a hybrid's from a coarse mesh plus r²SCAN's change to a fine one, and they aren't shifted to the measured gap. As a check of the size, r²SCAN's lowest structures were relaxed again in the large cell. There is no spin–orbit coupling, dispersion term or vibrational energy. Each run's spin is collinear and fixed. Open shells with no net spin were tried only on dangling bonds in a covalent crystal, or where some moments had turned over by themselves. Holes on separate anions were mostly tried only with parallel spins, so their net spin is undecided.", "known_error": "Against 60 measured levels of pairs, most of them in Si and none a deep one in an oxide, this method's HSE06 missed by 0.09 eV on average and by at most 0.42, so close levels or spins may be in the wrong order, and 14 of the 60 came out metastable or at or beyond a band's edge. Against 18 measured binding energies HSE06 missed by 0.21 eV on average and by at most 0.74, nearly always binding too strongly. Other functionals' values weren't checked against measurements. Levels in wide-gap oxides and nitrides are probably less sure, since they move with the share of exact exchange. The large cell moved about 95% of r²SCAN's levels and bindings by 0.09 eV or less, though it tends to move a layered host's further. Searching 61 defects again, with three times the random moves, found a lower state in HSE06 for 5 of them, by 0.2 to 0.5 eV, and at 7 of 183 stable charges.", "definitions": "The two parts are nearest neighbours of their kinds of site, and an interstitial lies beside its partner or on an atom beside it. A binding energy is the separate parts' energy less the pair's, so it's positive where they attract. At a fixed charge the parts share it in the cheapest way that their counted states allow, which may leave a hole (h⁺) or an electron (e⁻) to the crystal. At a given Fermi level each has its own stable charge, and electrons come and go at that level. A neutral defect is the lowest of its neutral state and its charged ones with their carriers given to the crystal, at the band's edge or self-trapped. Each charge has the lowest sites, shape and spin that were found for it, so a level may join states on unlike sites. Levels are thermodynamic. Stable charges, structures and unlabelled values are HSE06's. A level at or just beyond an edge is of a localised state, and may lie inside the real gap, above all where HSE06's is too narrow. Another functional's values are for the same charges, from its own valence band, and may lie outside its own gap. They're left out where no such state was obtained in it, or its lowest isn't counted. A state isn't counted if a carrier has over 30% of its weight spread on the far half of the atoms, so shallow, hydrogen-like levels are missing, and such a donor or acceptor shows as charged across the gap. Nor is one in which the host breaks down at an extreme charge, by joining its anions with more holes than the parts bring or by further atoms leaving their sites, though most that have a milder charge's shape do count, as do most pairs with v_O at +2. Such states weren't searched in full. A state's energy is its cell's less the perfect cell's, with its electrons exchanged at the valence band's top and no reservoir for its atoms. Its nearest atoms are in Å from its middle. An atom's moment is the spin in its share of the cell, which can be a neighbour's dangling bond's. A small v is a vacancy.", "notes_with_values_in_HSE06_unless_they_name_another_method": [], "band_gap_eV": {"HSE06": 1.35, "r2SCAN": 0.96}, "binding_energies": {"at_fixed_charge": [{"reaction": "N_As(0) + Zn_Ga(-1) → N_As–Zn_Ga(-1)", "binding_eV": {"HSE06": 0.26, "r2SCAN": 0.23, "r2SCAN_in_the_large_cell": 0.23}}], "by_fermi_level_in_HSE06": [{"fermi_level": "the valence band's top", "reaction": "N_As(0) + Zn_Ga(-1) → N_As–Zn_Ga(-1)", "binding_eV": {"HSE06": 0.26}}, {"fermi_level": "mid-gap", "reaction": "N_As(0) + Zn_Ga(-1) → N_As–Zn_Ga(-1)", "binding_eV": {"HSE06": 0.26}}, {"fermi_level": "the conduction band's bottom", "reaction": "N_As(0) + Zn_Ga(-1) → N_As–Zn_Ga(-1)", "binding_eV": {"HSE06": 0.26}}], "between_neutral_defects_in_HSE06": {"binding_eV": {"HSE06": 0.26}, "with_their_carriers_in_the_crystal": ["N_As–Zn_Ga(-1)", "Zn_Ga(-1)"]}, "further_apart_in_r2SCAN": {"charge": -1, "about": "Some pairings beyond nearest neighbours, on the nearest pair's kinds of site, each relaxed once at its spin, with no search. A negative energy means that it's bound more strongly.", "pairings": [{"sites_apart_Å": 4.7, "energy_above_the_nearest_pair_eV": {"r2SCAN": 0.27}}]}}, "stable_charges_in_HSE06": [-1], "charge_transition_levels": [], "parts_alone": {"N_As": {"stable_charges_in_HSE06": [0], "charge_transition_levels": []}, "Zn_Ga": {"stable_charges_in_HSE06": [-1], "charge_transition_levels": []}}, "states": [{"method": "HSE06, with r²SCAN's change to the finer mesh in its energy", "charge": -1, "stable_for_fermi_levels_eV": [0.0, 1.35], "net_spin_μB": 0, "structure": "One N lies on a 4-fold site of As, with 3 Ga at 2.01 Å and 1 Zn at 2.13 Å. One Zn lies 0.45 Å from a 4-fold site of Ga, with 1 N at 2.13 Å and 3 As at 2.52 Å. Those two atoms are 2.13 Å apart.", "energy_eV": {"HSE06": 4940.171}, "of_which_Kumagai_Oba_correction_eV": 0.136, "nearest_atoms": ["N 0.61 0.61 0.61", "Zn -0.61 -0.61 -0.61", "Ga 1.74 1.74 -0.61", "Ga -0.61 1.74 1.74", "Ga 1.74 -0.61 1.74", "As -2.21 -2.20 0.52", "As 0.52 -2.20 -2.21", "As -2.20 0.52 -2.21"]}], "search": {"charges_tried": [-3, -2, -1, 0, 1], "r2SCAN_relaxations_in_the_small_cell": 219, "r2SCAN_relaxations_in_the_main_cell": 8, "HSE06_relaxations": 1}, "host_crystal": {"lattice": "relaxed in r²SCAN", "primitive_cell_Å": ["2.8335 -2.8335 0.0000", "-2.8335 0.0000 -2.8333", "2.8335 2.8335 0.0000"], "atoms_Å": ["Ga 0.0000 0.0000 0.0000", "As 1.4167 -1.4167 -1.4167"], "static_permittivity_in_r2SCAN_xx_yy_zz": [13.6, 13.6, 13.6], "supercells": {"small": {"atoms": 64, "nearest_image_Å": 11.3}, "main": {"atoms": 216, "nearest_image_Å": 17.0, "matrix": [[3, 6, 3], [3, 0, 3], [3, 0, -3]], "k_point": [0.23, -0.23, -0.25]}, "large": {"atoms": 440, "nearest_image_Å": 23.7}}}, "run_times": ["search of many r²SCAN relaxations, four at a time, in the small cell, 8 runs (64 atoms): 637 to 2,588 s each on 16 vCPUs (AMD EPYC).", "r²SCAN relaxation, in the main cell: 72 s on 32 vCPUs (AMD EPYC).", "r²SCAN relaxation, in the main cell, 9 runs: 7 to 16 s each on one H100.", "HSE06 band edges, in the primitive cell (2 atoms): 15 s on 32 vCPUs (AMD EPYC).", "r²SCAN band edges, in the primitive cell, 2 runs (2 atoms): 6 to 25 s each on 32 vCPUs (AMD EPYC).", "HSE06 relaxation, in the main cell, 2 runs: 16 to 19 s each on one H100.", "r²SCAN single point, in the main cell on 2×2×2 k-points: 273 s on 32 vCPUs (AMD EPYC).", "r²SCAN single point, in the main cell on 2×2×2 k-points, 4 runs: 11 s each on one H100.", "r²SCAN single point, in the main cell: 5 s on one H100.", "r²SCAN relaxation, in the large cell, 2 runs: 14 to 17 s each on one H100."]}